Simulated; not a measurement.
{"formula": "La6AlBi", "space_group": "P4/mmm", "property": "magnetic moments under pressure", "method": {"name": "r²SCAN, from cells of slightly less and more volume with the shape and atoms relaxed, at 0 K", "program": "dft", "known_error": "In our tests of r²SCAN on three strongly magnetic metals, the net moment's fall with pressure was within 12% of the measured one in two of them, but three times too small in YFe₂, and in 29 crystals whose d ln m/d ln V was 1 or more, another meta-GGA found no magnetic order in half, and typically differed by a factor of two in the rest."}, "notes": ["The values leave out spin–orbit coupling."], "caution": "The crystal's structure or ground state is in some doubt; see the notes after the results.", "values": {"log_moment_slope_with_log_volume": null, "hydrostatic_bulk_modulus_GPa": 41.3}, "structure": {"cell": {"a": 5.011, "c": 10.154}, "sites": [["La", "1a", 0, 0, 0], ["La", "1b", 0, 0, 0.5], ["La", "4i", 0, 0.5, 0.2422], ["Al", "1c", 0.5, 0.5, 0], ["Bi", "1d", 0.5, 0.5, 0.5]], "relaxed_in": "r²SCAN", "starting_structure": "a calculated one from the Alexandria database"}, "ground_state": {"method": "r²SCAN", "program": "dft", "energy_above_hull_meV_per_atom": 62, "magnetic_order": "ferromagnetic", "kind_of_order_is_decided_in_this_method": false}, "notes_on_the_results": {"notes": ["With 2% less and more volume (steps of 0.02 in ln V), and the shape and atoms relaxed, in the same magnetic order, the pressure changes by +0.86 and −0.79 GPa, which is a bulk modulus of 41.3 GPa. Each 1% of volume changes a by 0.33% and c by 0.34%.", "The moments are lost when squeezed, so no slope is given. From the squeezed cell to the stretched one, the integral of the spin density's size is 0.000, 0.064 and 0.097 μB per atom.", "The remaining notes are on the crystal's structure and ground state.", "The magnetic order is undecided, since the lowest states are too close to rank with confidence. DFT often gives a metal weak moments that the real one lacks, so this one's may not be real."]}, "run_times": {"this_property": ["r²SCAN relaxation in a fixed cell, 6 runs (8 atoms, 384 k-points, spin-polarised): from 18 s (1 step) to 1.8 min (3 steps) on 16 vCPUs, summing to 5.3 min."]}}